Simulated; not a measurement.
{"material": "Im-3m Cr(110) on P6₃/mmc WSe₂(0001)", "family": "metals on semiconductors and insulators", "design": {"substrate": "WSe2", "film": "Cr", "fit": 1}, "method": "One abrupt interface between two stoichiometric slabs in vacuum, at 0 K, with the film strained to the substrate. Indices are on the axes of each space group's standard setting. Each crystal was relaxed beforehand in r²SCAN+rVV10 in VASP. The learned potential PET-MAD ranked its faces and endings, and with D3 chose the arrangement, and but for magnetic metals and some other magnets set the film's thinning and inner displacements and each slab's far face, which DFT holds as they are. r²SCAN+rVV10 in our DFT code (PAW, 480 eV, dipole correction) relaxed up to 6 Å on each side of the interface, and the same atoms of each slab alone, for up to three pairs of endings. The values are those of the pair with the highest work of separation less the cost of its two cuts, which is the potential's less what the bare slabs gain in DFT. Band edges are those of the unstrained bulk crystals in HSE06, plus any spin–orbit shift from r²SCAN in VASP, lined up by the atoms' potentials in each slab's middle, and followed to the interface along any field there.", "check_against_measurements": {"summary": "The barriers were compared with published measurements on 249 pairs, whatever face was measured and with a pair's two barriers related by its measured gap, and were 0.45 eV off for electrons and 0.53 for holes (root mean square), with the largest misses on wide gaps. Their differences between two substrates under one metal beat predicting none, though for electrons only narrowly without the gaps of over 5 eV, but those between two metals on one substrate didn't: they were 0.44 eV off against 0.38, though 70% of those measured at 0.2 eV or more had the right sign. The works were compared with those of 62 pairs, mostly from liquid drops on ceramics or glass and then raised by 28% (the median by which the solid metals' calculated surface energies exceed their liquids' measured surface tensions), and were 0.76 J/m² too high on average, most of all on nitrides, SiC and diamond, and their differences were worse than predicting none (1.04 against 0.54 J/m²). The dipole is unchecked. Where two metals' barriers were calculated to differ by 0.65 eV or more, the measured difference was typically a third of that, so a ranking of metals is the calculation's, and may not hold in real contacts. The 25 electron barriers that were calculated at 0.6 eV or less, with 1.5 eV or more for holes, were 0.5 eV too low on average. About a fifth of the library was added after this comparison: most of its magnets, ordered alloys and semimetals, every crystal of over 24 atoms, and those with Pr, Nd or a noble gas. Eleven electron barriers with those metals, seven of them Cr's, were then 0.77 eV off, or 0.43 without Cr on BN, which was 2.2 eV too low. Three more were stopped unfinished.", "properties": {"electron barrier": {"bar": "missed, with an error in a change of substrate of 0.63 eV, against a bar of 0.40 and 1.31 for predicting no change", "least_change_taken_as_resolved": "0.65 eV"}, "hole barrier": {"bar": "missed, with an error in a change of substrate of 0.80 eV, against a bar of 0.40 and 1.71 for predicting no change", "least_change_taken_as_resolved": "0.8 eV"}}, "failed": {"a barrier's change between two metals on one substrate": "an error of 0.44 eV, against a bar of 0.40 and 0.38 for predicting no change", "work of separation": "an error in a change of 1.04 J/m², against a bar of 0.45 and 0.54 for predicting no change"}}, "known_limit": "Against measurements of liquid metals on crystals with a gap, this method's works of separation did worse than predicting no change. They are those of ideal, clean faces, and can be many times the measured ones, above all on diamond, SiC and nitrides.", "warnings": ["r²SCAN makes chromium's moments several times too large, and its real order is a spin-density wave, so these values needn't be real chromium's.", "Chromium's calculated lattice constant is 2.3% over the measured one, so the strains aren't real chromium's.", "Nothing tests how far the two crystals would react in time, or whether this interface could be grown. Other faces, endings or oxygen contents can give very different values."], "substrate": {"formula": "WSe2", "space_group": "P6_3/mmc", "lattice_lengths_A": [3.299, 3.299, 13.083], "face": "(0001)", "cells_in_the_ending": 1, "outer_planes_before_relaxing": "Se, W at 1.7 Å", "on_the_relaxed_bare_face": "each element's outermost atom lies at a depth of 0.0 Å for Se and 1.7 Å for W", "hse06_gap_eV": 1.42, "r2scan_rvv10_gap_without_spin_orbit_coupling_eV": 1.12, "spin_orbit_coupling_included": true, "bare_ionisation_energy_eV": 5.12, "bare_electron_affinity_eV": 3.7}, "film": {"formula": "Cr", "space_group": "Im-3m", "lattice_lengths_A": [2.951, 2.951, 2.951], "face": "(110)", "cells_in_the_ending": 1, "outer_planes_before_relaxing": "Cr₂, Cr₂ at 2.1 Å", "space_group_note": "The group is that without the spins. The cell was relaxed in a magnetic order of lower symmetry.", "note": "The lattice lengths are the unstrained crystal's, and the bare levels the strained film's.", "bare_work_function_eV": 4.92}, "fit": "4 cells of Cr(110) on 5 of WSe₂(0001), with [001] along [1-100], in 47.1 Å² and 108 atoms; the film is strained by −1.2% and −3.2% in the plane and +2.4% along its normal", "values": {"electron_barrier_eV": 0.57, "hole_barrier_eV": 0.85, "work_of_separation_J_per_m2": 1.23, "shortest_distance_across_A": 2.47, "interface_dipole_eV": 0.66}, "standard_errors": {}, "definitions": {"electron_barrier_eV": "The substrate's conduction edge less the Fermi level.", "hole_barrier_eV": "The Fermi level less the substrate's valence edge.", "work_of_separation_J_per_m2": "The energy to part the interface into two relaxed slabs, with the film still strained.", "shortest_distance_across_A": "The shortest distance between an atom of the substrate and one of the film.", "interface_dipole_eV": "How far joining raises the film's levels against the substrate's, from where a common vacuum level puts them."}, "search": ["the learned potential PET-MAD, with D3's dispersion, relaxed 32 placings, and has a work of separation of 1.96 J/m² for this one", "WSe₂ ends, before relaxing and in one cell of its face, in Se, W at 1.7 Å", "Cr ends, before relaxing and in one cell of its face, in Cr₂, Cr₂ at 2.1 Å", "the potential has no spin, and was given V in place of Cr", "in the search, magnetic Cr kept its bulk's structure throughout"], "other_endings": [], "bonding": "shortest distance across 2.47 Å (Cr–Se, the film's atom first); contacts within 1.17 times their covalent radii and 0.7 Å of both atoms' shortest: Cr–Se 19.1 per nm² at 2.47–2.96 Å", "magnetism": ["bulk Cr is antiferromagnetic, with 2.7 µB on Cr, which came lowest from 3 collinear starts in VASP's r²SCAN before it was relaxed, by 293 meV for each magnetic atom; longer and non-collinear orders weren't tried, and the real crystal's may differ", "in our DFT code's spheres, which differ from VASP's, its magnetic atoms nearest the interface have 2.6 to 2.8 µB on Cr, against 2.9 µB on Cr at the bare face; inside the slab they have 2.4 µB on Cr", "Cr's cells are counted as magnetic ones, and its slab's moments needn't cancel", "with spins started as in the bulk, the joined cell has 1.7 µB, and its parts 0.0"], "moments_of_the_structures_atoms_bohr_magnetons": [-0.0, 0.0, 0.0, 0.0, 0.0, 0.0, 0.0, 0.0, 0.0, 0.0, 0.06, -0.0, -0.0, 0.0, 0.0, 0.0, 0.0, 0.0, 0.0, 0.0, 0.0, 0.0, 0.08, 0.03, -0.0, 0.0, 0.0, 0.0, 0.0, 0.0, 0.0, 0.0, 0.0, 0.0, 0.03, 0.02, -0.0, 0.0, 0.0, 0.0, 0.0, 0.0, 0.0, 0.0, 0.0, 0.0, 0.07, 0.04, -0.0, 0.0, 0.0, 0.0, 0.0, 0.0, 0.0, 0.0, 0.0, -0.0, 0.02, -0.01, 2.91, -2.9, 2.44, -2.44, 2.37, -2.37, 2.34, -2.32, 2.34, -2.33, 2.81, -2.62, 2.91, -2.9, 2.44, -2.44, 2.37, -2.37, 2.34, -2.31, 2.33, -2.27, 2.81, -2.7, 2.91, -2.9, 2.44, -2.44, 2.37, -2.37, 2.34, -2.33, 2.34, -2.3, 2.81, -2.61, 2.91, -2.9, 2.44, -2.44, 2.37, -2.37, 2.34, -2.34, 2.35, -2.34, 2.82, -2.58], "structure": {"cell_A": [[0.0, 5.715, 0.0], [-8.248, -2.857, 0.0], [0.0, 0.0, 50.4]], "symbols": "Se W Se Se W Se Se W Se Se W Se Se W Se Se W Se Se W Se Se W Se Se W Se Se W Se Se W Se Se W Se Se W Se Se W Se Se W Se Se W Se Se W Se Se W Se Se W Se Se W Se Cr Cr Cr Cr Cr Cr Cr Cr Cr Cr Cr Cr Cr Cr Cr Cr Cr Cr Cr Cr Cr Cr Cr Cr Cr Cr Cr Cr Cr Cr Cr Cr Cr Cr Cr Cr Cr Cr Cr Cr Cr Cr Cr Cr Cr Cr Cr Cr", "substrate_atoms": 60, "positions_from_the_learned_potential_A": [[-4.94, 0.95, 7.12], [-6.59, 1.9, 8.79], [-4.95, 0.95, 10.45], [-6.6, 1.9, 13.76], [-4.95, 0.95, 15.43], [-6.6, 1.9, 17.1], [-4.95, 0.95, 20.3], [-6.6, 1.9, 21.97], [-4.95, 0.95, 23.64], [-6.6, 1.92, 26.87], [-4.99, 0.98, 28.56], [-6.59, 1.92, 30.39], [-1.64, 0.95, 7.12], [-3.3, 1.9, 8.79], [-1.65, 0.95, 10.45], [-3.3, 1.9, 13.76], [-1.65, 0.95, 15.43], [-3.3, 1.9, 17.1], [-1.65, 0.95, 20.3], [-3.3, 1.9, 21.97], [-1.65, 0.95, 23.64], [-3.3, 1.92, 26.93], [-1.69, 0.89, 28.58], [-3.31, 1.94, 30.22], [-3.29, 3.8, 7.12], [-4.95, -0.96, 8.79], [-3.3, 3.8, 10.45], [-4.95, -0.95, 13.76], [-3.3, 3.81, 15.43], [-4.95, -0.95, 17.1], [-3.3, 3.81, 20.3], [-4.95, -0.95, 21.97], [-3.3, 3.81, 23.64], [-4.95, -0.93, 26.91], [-3.27, 3.87, 28.56], [-4.94, -0.92, 30.26], [-6.59, -1.91, 7.12], [-8.24, -0.96, 8.79], [-6.59, -1.91, 10.45], [-0.0, 1.9, 13.76], [-6.6, -1.9, 15.43], [-0.0, 1.9, 17.1], [-6.6, -1.9, 20.3], [-0.0, 1.9, 21.97], [-6.6, -1.9, 23.64], [-8.25, -0.92, 26.98], [-6.54, -1.95, 28.57], [-8.24, -0.9, 30.14], [-8.24, 0.95, 7.12], [-1.65, 4.76, 8.79], [-8.24, 0.95, 10.45], [-1.65, 4.76, 13.76], [-0.0, 3.81, 15.43], [-1.65, 4.76, 17.1], [-0.0, 3.81, 20.3], [-1.65, 4.76, 21.97], [-0.0, 3.81, 23.64], [-1.65, 4.78, 26.87], [-0.0, 3.95, 28.56], [-1.66, 4.78, 30.41], [-4.01, 0.59, 43.28], [-6.08, -0.84, 43.28], [-6.08, 0.59, 41.14], [-4.01, -0.84, 41.14], [-4.01, 0.59, 39.0], [-6.08, -0.84, 39.0], [-6.08, 0.59, 36.87], [-4.01, -0.84, 36.87], [-4.01, 0.59, 34.73], [-6.08, -0.84, 34.73], [-6.08, 0.59, 32.6], [-4.01, -0.84, 32.6], [-8.14, -2.27, 43.28], [-1.95, 4.88, 43.28], [-1.95, 0.59, 41.14], [-8.14, 2.02, 41.14], [-8.14, -2.27, 39.0], [-1.95, 4.88, 39.0], [-1.95, 0.59, 36.87], [-8.14, 2.02, 36.87], [-8.14, -2.27, 34.73], [-1.95, 4.88, 34.73], [-1.95, 0.59, 32.6], [-8.14, 2.02, 32.6], [-4.01, 3.45, 43.28], [-6.08, 2.02, 43.28], [-6.08, 3.45, 41.14], [-4.01, 2.02, 41.14], [-4.01, 3.45, 39.0], [-6.08, 2.02, 39.0], [-6.08, 3.45, 36.87], [-4.01, 2.02, 36.87], [-4.01, 3.45, 34.73], [-6.08, 2.02, 34.73], [-6.08, 3.45, 32.6], [-4.01, 2.02, 32.6], [-8.14, 0.59, 43.28], [-1.95, 2.02, 43.28], [-1.95, 3.45, 41.14], [-8.14, -0.84, 41.14], [-8.14, 0.59, 39.0], [-1.95, 2.02, 39.0], [-1.95, 3.45, 36.87], [-8.14, -0.84, 36.87], [-8.14, 0.59, 34.73], [-1.95, 2.02, 34.73], [-1.95, 3.45, 32.6], [-8.14, -0.84, 32.6]], "relaxed_positions_A": [[-4.94, 0.95, 7.12], [-6.59, 1.9, 8.79], [-4.95, 0.95, 10.45], [-6.6, 1.9, 13.76], [-4.95, 0.95, 15.43], [-6.6, 1.9, 17.1], [-4.95, 0.95, 20.3], [-6.6, 1.9, 21.97], [-4.95, 0.95, 23.64], [-6.61, 1.93, 26.86], [-4.98, 0.97, 28.53], [-6.61, 1.91, 30.28], [-1.64, 0.95, 7.12], [-3.3, 1.9, 8.79], [-1.65, 0.95, 10.45], [-3.3, 1.9, 13.76], [-1.65, 0.95, 15.43], [-3.3, 1.9, 17.1], [-1.65, 0.95, 20.3], [-3.3, 1.9, 21.97], [-1.65, 0.95, 23.64], [-3.3, 1.91, 26.88], [-1.67, 0.94, 28.56], [-3.33, 1.93, 30.21], [-3.29, 3.8, 7.12], [-4.95, -0.96, 8.79], [-3.3, 3.8, 10.45], [-4.95, -0.95, 13.76], [-3.3, 3.81, 15.43], [-4.95, -0.95, 17.1], [-3.3, 3.81, 20.3], [-4.95, -0.95, 21.97], [-3.3, 3.81, 23.64], [-4.95, -0.94, 26.87], [-3.28, 3.84, 28.52], [-4.92, -0.93, 30.23], [-6.59, -1.91, 7.12], [-8.24, -0.96, 8.79], [-6.59, -1.91, 10.45], [0.0, 1.9, 13.76], [-6.6, -1.9, 15.43], [0.0, 1.9, 17.1], [-6.6, -1.9, 20.3], [0.0, 1.9, 21.97], [-6.6, -1.9, 23.64], [-8.25, -0.94, 26.91], [-6.58, -1.91, 28.55], [-8.25, -0.92, 30.2], [-8.24, 0.95, 7.12], [-1.65, 4.76, 8.79], [-8.24, 0.95, 10.45], [-1.65, 4.76, 13.76], [0.0, 3.81, 15.43], [-1.65, 4.76, 17.1], [0.0, 3.81, 20.3], [-1.65, 4.76, 21.97], [0.0, 3.81, 23.64], [-1.65, 4.78, 26.85], [-0.01, 3.86, 28.53], [-1.65, 4.76, 30.29], [-4.01, 0.59, 43.22], [-6.07, -0.84, 43.22], [-6.07, 0.59, 41.09], [-4.01, -0.84, 41.09], [-4.01, 0.59, 38.95], [-6.07, -0.84, 38.95], [-6.07, 0.59, 36.85], [-4.01, -0.84, 36.85], [-4.01, 0.59, 34.75], [-6.08, -0.84, 34.76], [-6.07, 0.61, 32.69], [-4.04, -0.83, 32.65], [-8.13, -2.26, 43.22], [-1.95, 4.88, 43.22], [-1.95, 0.59, 41.09], [-8.13, 2.02, 41.09], [-8.13, -2.26, 38.95], [-1.95, 4.88, 38.95], [-1.95, 0.59, 36.85], [-8.13, 2.02, 36.85], [-8.13, -2.26, 34.75], [-1.95, 4.88, 34.75], [-1.95, 0.58, 32.68], [-8.13, 2.03, 32.66], [-4.01, 3.45, 43.22], [-6.07, 2.02, 43.22], [-6.07, 3.45, 41.09], [-4.01, 2.02, 41.09], [-4.01, 3.45, 38.95], [-6.07, 2.02, 38.95], [-6.07, 3.45, 36.85], [-4.01, 2.02, 36.85], [-4.01, 3.45, 34.75], [-6.06, 2.02, 34.75], [-6.07, 3.44, 32.69], [-3.99, 2.02, 32.65], [-8.13, 0.59, 43.22], [-1.95, 2.02, 43.22], [-1.95, 3.45, 41.09], [-8.13, -0.84, 41.09], [-8.13, 0.59, 38.95], [-1.95, 2.02, 38.95], [-1.95, 3.45, 36.85], [-8.13, -0.84, 36.85], [-8.14, 0.59, 34.75], [-1.95, 2.02, 34.75], [-1.95, 3.48, 32.67], [-8.14, -0.83, 32.66]], "largest_force_eV_per_A": 0.056}, "run_times": ["structure search with the learned potential PET-MAD and D3 (108 atoms): 101 s on 16 vCPUs (Intel Xeon).", "r²SCAN+rVV10 potentials and edges of a bulk crystal in our DFT code (6 atoms): 6 s on 16 vCPUs (AMD EPYC).", "HSE06 band edges of a bulk crystal in our DFT code (6 atoms): 15 s on 16 vCPUs (AMD EPYC).", "r²SCAN+rVV10 relaxation of a slab in our DFT code, 3 runs (48 to 108 atoms): 32 to 1,404 s each on 16 vCPUs (AMD EPYC, Intel Xeon).", "r²SCAN+rVV10 single point of a slab in our DFT code (108 atoms): 853 s on 60 vCPUs (Intel Xeon).", "r²SCAN+rVV10 single point of a slab in our DFT code, 2 runs (48 to 60 atoms): 95 to 307 s each on 16 vCPUs (AMD EPYC, Intel Xeon)."]}